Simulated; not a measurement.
{"formula": "CdH2SCl2", "space_group": "Cmc2_1", "property": "effective masses", "method": {"name": "r²SCAN+rVV10 without spin–orbit coupling or phonons, as the bare bands' conductivity masses, averaged over each edge's carriers at 300 K", "program": "The DFT code and BoltzTraP2 26.3.1", "known_error": "In our tests against HSE06 with spin–orbit coupling, r²SCAN's mean masses were 8% off for the electrons of 12 semiconductors and 13% off for the holes of nine, which were mostly too light."}, "notes": ["A carrier's mass is the harmonic mean over directions.", "The distance to the next band is the least at one k-point, among the states within 0.1 eV of the edge.", "Coordinates of k are in the reciprocal axes of the conventional cell.", "The remaining notes are on the crystal's structure and ground state.", "The gap in r²SCAN+rVV10 is typically 20 to 30% too narrow, by our tests."], "structure": {"cell": {"a": 10.149, "b": 7.055, "c": 6.347}, "sites": [["Cd", "4a", 0, 0.1132, 0], ["H", "8b", 0.097, 0.3174, 0.3965], ["S", "4a", 0, 0.389, 0.273], ["Cl", "8b", 0.167, 0.1139, 0.6962]], "relaxed_in": "r²SCAN+rVV10", "starting_structure": "a calculated one from the Alexandria database"}, "values": {"electron_mass_mₑ": 0.45, "electron_masses_by_direction_mₑ": {"along c": 0.4, "along b": 0.42, "along a": 0.55}, "electron_density_of_states_mass_mₑ": 0.44, "effective_density_of_conduction_states_at_300_K_per_cm3": 7.3e+18, "conduction_bottom_at": "Γ", "distance_to_the_next_conduction_band_eV": 1.14, "hole_mass_mₑ": 2.9, "hole_masses_by_direction_mₑ": {"along a": 1.7, "along c": 3.2, "along b": 9.7}, "hole_density_of_states_mass_mₑ": 4.9, "effective_density_of_valence_states_at_300_K_per_cm3": 2.7e+20, "valence_top_at": "near k = (0, 0.53, 0)", "distance_to_the_next_valence_band_eV": 0.03}, "ground_state": {"method": "r²SCAN+rVV10", "program": "dft", "energy_above_hull_meV_per_atom": 38, "magnetic_order": "none"}, "run_times": {"this_property": ["r²SCAN+rVV10 single point with band energies, 5 runs (12 atoms, 48 k-points): from 6 s (bands at 48 k-points) to 45 s (bands at 249 k-points) on 16 vCPUs (Intel Xeon), summing to 1.8 min.", "r²SCAN+rVV10 single point with band energies, 2 runs (12 atoms, 48 k-points): 12 s (bands at 1 k-point) and 21 s (bands at 29 k-points) on 4 vCPUs (Intel Xeon).", "BoltzTraP2, band interpolation and Boltzmann transport (12 atoms, 7 bands, 546 irreducible k-points): 26 s on 4 vCPUs (AMD EPYC).", "Together these used 32 vCPU-minutes."]}}